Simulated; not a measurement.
{"formula": "Ca2Ir2GaGe3", "space_group": "Cm", "property": "Mössbauer parameters", "of": {"nucleus": "193Ir"}, "method": {"name": "r²SCAN", "program": "dft", "known_error": "These runs use's own PAW data, which differ from the ground state's."}, "notes": ["Spin–orbit coupling is left out, which can move the gradients at and beside Ir. In our tests it moved some heavy elements' by next to nothing, and Bi's in Bi₂Se₃ by over half."], "structure": {"cell": {"a": 10.598, "b": 4.117, "c": 6.935, "beta": 90.52}, "sites": [["Ca", "2a", 0, 0, 0], ["Ca", "2a", 0.135, 0, 0.5032], ["Ir", "2a", 0.2782, 0, 0.9972], ["Ir", "2a", 0.8568, 0, 0.5095], ["Ga", "2a", 0.4163, 0, 0.3025], ["Ge", "2a", 0.4173, 0, 0.6985], ["Ge", "2a", 0.7167, 0, 0.8051], ["Ge", "2a", 0.7232, 0, 0.2047]], "relaxed_in": "r²SCAN", "starting_structure": "a calculated one from the Open Quantum Materials Database"}, "values": {"sites": {"Ir1": {"isomer_shift_mm_per_s": 0.43, "quadrupole_splitting_mm_per_s": -2.1, "Vzz_1e21_V_per_m2": -13.5, "asymmetry": 0.23, "Vzz_axis": "along b"}, "Ir2": {"isomer_shift_mm_per_s": 0.5, "quadrupole_splitting_mm_per_s": -1.43, "Vzz_1e21_V_per_m2": -9.01, "asymmetry": 0.44, "Vzz_axis": "along b"}}, "mean_isomer_shift_mm_per_s": 0.46}, "ground_state": {"method": "r²SCAN", "program": "dft", "energy_above_hull_meV_per_atom": 53, "magnetic_order": "none"}, "notes_on_the_results": {"notes": ["The parameters are for atoms at rest. Velocities are for the γ ray of 73 keV. The splitting has the sign of eQVzz, for the ground level's tabulated quadrupole moment Q of +751 mb (Stone, IAEA, INDC(NDS)-0833, 2021). A site's number counts its element's sites in the structure's order.", "By Löwdin's projections in the DFT code, Ir1's d orbitals hold 8.12 electrons, and dxy + dx²−y² − (dxz + dyz)/2 − dz² is +0.01, with z along the axis of Vzz; Ir2's d orbitals hold 8.14 electrons, and dxy + dx²−y² − (dxz + dyz)/2 − dz² is −0.04, with z along the axis of Vzz. These counts move charge from anions to cations, so they compare only between sites with like neighbours, and to about 0.03 electron. A positive imbalance makes Vzz more positive, but uneven p orbitals, which aren't counted, often outweigh it.", "The isomer shift is against Ir metal, from the density at the nucleus by a straight line that is fitted to the measured shifts of 7 sites. So few sites make the known error itself unsure, and five of them are complex ions, which we calculated in salts of our own choice."]}, "run_times": {"this_property": ["r²SCAN single point with electric field gradients (8 atoms, 2,560 k-points): 55 s on 16 vCPUs (Intel Xeon).", "r²SCAN single point with electric field gradients on a coarser k-mesh as a check (8 atoms, 1,296 k-points): 62 s on 4 vCPUs (Intel Xeon).", "r²SCAN single point (8 atoms, 576 k-points): 23 s on 16 vCPUs (AMD EPYC).", "Together these used 25 vCPU-minutes."]}}